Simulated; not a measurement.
{"formula": "HfRuAl5", "space_group": "P4/mmm", "property": "Bader charges", "method": {"name": "r²SCAN, with Bader's analysis of the density", "program": "our DFT code", "known_error": "In our tests on over 100 crystals, our DFT code's and VASP's mean charges of an element differed by 0.01 e in the median, and by about 0.3 e at most, in perchlorates, where our DFT code's match a calculation with all the electrons."}, "notes": ["Sites are numbered by element in the order of the structure's list, and are given only where an element's atoms differ by 0.05 e or more.", "A Bader charge is not an oxidation state: in a salt it's usually smaller, and in an alloy it also counts how the atoms share the space.", "Our own script averages the atoms' charges, and gives any maximum of the density on a bond between two like atoms of a non-metal or metalloid to those atoms.", "Electrons between the atoms, as in an electride, count as an atom's unless the density has a maximum there.", "The values leave out spin–orbit coupling."], "structure": {"cell": {"a": 4.165, "c": 6.74}, "sites": [["Hf", "1a", 0, 0, 0], ["Ru", "1b", 0, 0, 0.5], ["Al", "1c", 0.5, 0.5, 0], ["Al", "4i", 0, 0.5, 0.2994]], "relaxed_in": "r²SCAN", "starting_structure": "a calculated one from the Alexandria database"}, "values": {"mean_charges_e": {"Hf": 0.98, "Ru": -4.63, "Al": 0.73}, "charges_of_unlike_sites_e": {"Al1": -0.58, "Al2": 1.06}, "mean_basin_volumes_Å3": {"Hf": 16.4, "Ru": 36.4, "Al": 12.8}}, "ground_state": {"method": "r²SCAN", "program": "our DFT code", "energy_above_hull_meV_per_atom": 52, "magnetic_order": "none"}, "run_times": {"this_property": ["Our DFT code, r²SCAN single point with Bader charges (7 atoms, 720 k-points): 19 s on 4 vCPUs (AMD EPYC)."]}}